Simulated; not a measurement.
{"formula": "Eu3InO", "space_group": "Pm-3m", "property": "electric field gradients and quadrupole couplings", "method": {"name": "r²SCAN+rVV10", "program": "dft", "known_error": "In our tests on 74 crystals, none a known magnet or with a U, 83 quadrupole couplings lay typically 10% from the measured ones, but small ones can be far off, and in four salts with nearly degenerate d orbitals Fe's Mössbauer splittings were mostly 1.6 to 3 times too large."}, "notes": ["The gradients are for atoms at rest. Vzz is the tensor's principal value of largest size. A coupling is the size of eQVzz/h, for the isotope's tabulated quadrupole moment Q (Stone, IAEA, INDC(NDS)-0833, 2021).", "Spin–orbit coupling is left out, which can move the gradients at and beside Eu and In. In our tests it moved some heavy elements' by next to nothing, and Bi's in Bi₂Se₃ by over half.", "We haven't compared a gradient at Eu with measurement, so the known error doesn't cover it.", "The gradients are those of the magnetic state, whose order, uneven filling of the orbitals or slight distortion can give a site a gradient or an asymmetry that the structure's symmetry forbids. Where it makes a site's atoms differ, the largest is given. An NQR line leaves out the hyperfine field of that order, which would split it.", "The remaining notes are on the crystal's structure and ground state.", "r²SCAN puts Eu's filled 4f levels too high, which narrows the gap of a compound of divalent Eu or closes it, and its volume can be 5% too small. It also binds trivalent Eu too weakly, by about 0.6 eV for each Eu atom beyond its usual error, in our test against measurement."], "caution": "The crystal's structure or ground state is in some doubt; see the notes after the results.", "values": {"sites": {"Eu": {"Vzz_1e21_V_per_m2": -17.2, "asymmetry": 0.0, "Vzz_axis": "along ⟨100⟩ (towards a neighbouring O)", "isotope": "151Eu", "quadrupole_coupling_size_MHz": 377, "highest_NQR_line_MHz": 113}, "In": {"Vzz_1e21_V_per_m2": 0.0}, "O": {"Vzz_1e21_V_per_m2": 0.0}}}, "structure": {"cell": {"a": 4.996}, "sites": [["Eu", "3c", 0, 0.5, 0.5], ["In", "1a", 0, 0, 0], ["O", "1b", 0.5, 0.5, 0.5]], "relaxed_in": "r²SCAN+rVV10", "starting_structure": "a calculated one from the Materials Project"}, "ground_state": {"method": "r²SCAN+rVV10", "program": "dft", "energy_above_hull_meV_per_atom": 0, "magnetic_order": "ferromagnetic", "kind_of_order_is_decided_in_this_method": false}, "notes_on_the_results": {"notes": ["Among the atoms of Eu, Vzz lies along 3 different directions.", "The remaining notes are on the crystal's structure and ground state.", "The magnetic order is undecided, since the lowest states are too close to rank with confidence.", "r²SCAN+rVV10 can choose the wrong magnetic order in a metal."]}, "run_times": {"this_property": ["r²SCAN+rVV10 single point with electric field gradients (5 atoms, 3,456 k-points, spin-polarised): 48 s on 16 vCPUs (AMD EPYC).", "r²SCAN+rVV10 single point with electric field gradients (5 atoms, 1,458 k-points, spin-polarised): 68 s on 4 vCPUs (AMD EPYC).", "Together these used 17 vCPU-minutes."]}}